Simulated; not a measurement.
{"fragment": "CH3CCH2", "formula": "C3H5", "face": "W(110)", "about": "Part of a network of reactions for the thermal atomic layer deposition of W on itself. The slab was cut from the crystal at rev-vdW-DF2's lattice (a = 3.172 Å), and is 6.7 Å thick, with its lowest 50% of atoms held. In rev-vdW-DF2's tests of this slab with Cl, CO and an adatom, a finer k-mesh than the energies' moved an energy of adsorption by up to 0.04 eV (2.1%), a wider cell (where the site was the same) by 0.010 eV (0.5%), and more held layers by 0.02 eV (0.8%), where the percentages are of those energies' mean size.", "method": "Plane-wave PAW DFT. rev-vdW-DF2 made the structures and vibrations, from starts that learned potentials proposed, and r²SCAN+rVV10, optB88-vdW and RPBE are single points on those structures. optB88-vdW is close kin to rev-vdW-DF2, so their agreement shows little, and RPBE has no dispersion, so it binds large fragments too weakly. A star marks what is adsorbed. Each fragment is alone in its cell on a clean face, where a film that grows is crowded and rough. Energies are electronic, with no zero-point energy unless they say so. The slab is W64, with its lowest 32 atoms held, in a cell of 1.14 nm² by 22.5 Å, with a dipole correction. Its k-mesh is 3×3 for structures and 3×3 for energies, which are extrapolated from a Gaussian smearing of 0.2 eV. Each energy had a search for lower electronic states. rev-vdW-DF2's also tested for a magnet, and the other methods have spin only where it found one. Free molecules and solids were relaxed in rev-vdW-DF2 too, in cells and meshes of their own, and each method has one cutoff for them and the slab. Atoms count as bonded within 1.22 times the sum of their covalent radii plus 0.1 Å, and hollows of different stacking aren't told apart. Wavenumbers are with the slab held still, so by the reduced mass the stretch of a bond to one of its atoms is too low, by up to about half where that atom is much the lighter.", "search": "The learned potential PET-MAD relaxed 112 starts, which were made by docking it at random sites. It then tried 64 changes to the lowest. Another learned potential relaxed 144 more starts. DFT relaxed 2 of the proposed structures.", "known_errors": ["Against 9 binding energies of H, O and small molecules on Ru, Rh and Ir, derived from measurements, the mean absolute error was 0.33 eV (29% of the mean size) in rev-vdW-DF2, 0.49 (43%) in r²SCAN+rVV10, 0.33 (29%) in optB88-vdW and 0.29 (25%) in RPBE. In rev-vdW-DF2, all of them were too strong. RPBE's error is mostly that of NH₃ and two alkanes, which it binds too weakly or not at all. In rev-vdW-DF2, 7 differences between them of over 0.2 eV (0.61 on average) were 25% off, and 100% had the right sign. So rev-vdW-DF2 missed our pass mark (0.2 eV and 25%, with differences under 50% off and 85% right in sign). Trends between faces are barely tested. No measured case had a halogen, a precursor or a large ligand, or was on Mo or a compound.", "A random 75 early fragments were searched again, about three times as hard and from another seed. In rev-vdW-DF2 that found a state over 0.1 eV lower (3% of a mean formation energy) in 6 of them, by at most 0.8 eV. The larger ones among them had had about 50 to 65 starts on PET-MAD, where later ones have 112."], "first_starts_that_became_something_else_on_PET-MAD": {"CH3CCH* + H*": 42, "CH3CC* + 2 H*": 1}, "formation_energy_eV": {"reaction": "3 CH4(g) → CH3CCH2* + 3.5 H2(g)", "rev-vdW-DF2": 1.05, "r²SCAN+rVV10": 1.08, "optB88-vdW": 1.2, "RPBE": 2.25, "range": "1.20 eV, 86% of their mean size (0.15 eV without RPBE)", "signs": "agree"}, "in_rev-vdW-DF2": {"bonded": "C to 2 W; H to 1 W; C to 3 W; C to 1 W", "bonds_to_the_slab_Å": {"C1–W(s)": [2.21, 2.38], "H2–W(s)": [2.04], "C4–W(s)": [2.23, 2.24, 2.35], "C5–W(s)": [2.65]}, "own_bonds_Å": {"C1–H2": 1.16, "C1–H3": 1.1, "C1–C4": 1.49, "C4–C5": 1.52, "C5–H6": 1.1, "C5–H7": 1.13, "C5–H8": 1.1}, "bader_charge_e": -1.03, "bader_charges_e": {"C1": -0.41, "H2": -0.03, "H3": 0.05, "C4": -0.66, "C5": -0.02, "H6": 0.03, "H7": -0.03, "H8": 0.04}, "work_function_eV": {"clean": 5.02, "with_it": 4.47}, "d_band_centre_of_the_bonded_atoms_when_clean_eV": 0.0, "largest_move_of_a_slab_atom_Å": 0.08, "wavenumbers_cm-1": "150 162 223 277 307 336 421 510 593 847 875 960 1001 1085 1120 1330 1367 1394 1447 2349 2599 2923 2929 2991", "poses_and_their_eV_above_it_on_the_structures_mesh": [["C to 2 W; H to 1 W; C to 3 W; C to 1 W", 0.0], ["C to 2 W (×2); H to 1 W", 0.41]], "structure_Å": "C1 0.00 0.00 1.81; H2 -1.14 -0.10 1.98; H3 0.33 0.58 2.70; C4 0.72 -1.27 1.55; C5 1.62 -1.84 2.63; H6 2.08 -1.04 3.24; H7 2.49 -2.46 2.25; H8 1.07 -2.55 3.28; W(s) -1.53 0.48 0.06; W(s) 1.24 0.46 0.05; W(s) -0.60 -2.22 0.03; W(s) 2.16 -2.14 0.06"}, "run_times": ["a search for a fragment's poses with the learned potential PET-MAD (72 atoms): 319 s on 16 vCPUs (Intel Xeon).", "relaxations with a learned potential, and not DFT (72 atoms): 18 s on one shared H100.", "rev-vdW-DF2 relaxation of a slab, 3 runs (64 to 72 atoms): 78 to 334 s each on 16 vCPUs (AMD EPYC, Intel Xeon).", "rev-vdW-DF2 single point on a slab, with a search for lower electronic states, 3 runs (64 to 72 atoms): 35 to 337 s each on 16 vCPUs (AMD EPYC).", "r²SCAN+rVV10 single point on a slab, with a search for lower electronic states, 2 runs (64 to 72 atoms): 196 to 471 s each on 16 vCPUs (Intel Xeon).", "optB88-vdW single point on a slab, with a search for lower electronic states, 2 runs (64 to 72 atoms): 66 to 75 s each on 16 vCPUs (AMD EPYC).", "RPBE single point on a slab, with a search for lower electronic states, 2 runs (64 to 72 atoms): 36 to 38 s each on 16 vCPUs (AMD EPYC).", "rev-vdW-DF2 force constants of an adsorbate by finite differences in the DFT code, 2 runs (72 atoms): 698 to 1,722 s each on 16 vCPUs (AMD EPYC, Intel Xeon)."]}